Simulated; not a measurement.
{"formula": "Sr8Sn2Si", "space_group": "C2/m", "property": "magnetic moments under pressure", "method": {"name": "r²SCAN, from cells of slightly less and more volume with the shape and atoms relaxed, at 0 K", "program": "dft", "known_error": "In our tests of r²SCAN on three strongly magnetic metals, the net moment's fall with pressure was within 12% of the measured one in two of them, but three times too small in YFe₂, and in 29 crystals whose d ln m/d ln V was 1 or more, another meta-GGA found no magnetic order in half, and typically differed by a factor of two in the rest."}, "notes": ["The values leave out spin–orbit coupling."], "caution": "The crystal's structure or ground state is in some doubt; see the notes after the results.", "structure": {"cell": {"a": 21.697, "b": 5.478, "c": 7.567, "beta": 105.55}, "sites": [["Sr", "4i", 0.0904, 0, 0.4328], ["Sr", "4i", 0.1557, 0, 0.9781], ["Sr", "4i", 0.2775, 0, 0.681], ["Sr", "4i", 0.469, 0, 0.1961], ["Sn", "4i", 0.3205, 0, 0.2749], ["Si", "2a", 0, 0, 0]], "relaxed_in": "r²SCAN", "starting_structure": "a calculated one from the Alexandria database"}, "values": {"log_moment_slope_with_log_volume": -0.19, "hydrostatic_bulk_modulus_GPa": 21.5}, "ground_state": {"method": "r²SCAN", "program": "dft", "energy_above_hull_meV_per_atom": 95, "magnetic_order": "ferromagnetic", "kind_of_order_is_decided_in_this_method": false}, "notes_on_the_results": {"notes": ["With 2% less and more volume (steps of 0.02 in ln V), and the shape and atoms relaxed, in the same magnetic order, the pressure changes by +0.45 and −0.42 GPa, which is a bulk modulus of 21.5 GPa. Each 1% of volume changes a by 0.51%, b by 0.12% and c by 0.30%, and the angles too.", "The integral of the spin density's size, which is 0.36 μB per atom, changes by +0.38% when squeezed and by −0.36% when stretched, so d ln m/d ln V is −0.19. The net moment changes by +0.003 and −0.003 μB per formula unit.", "The remaining notes are on the crystal's structure and ground state.", "DFT often gives a metal weak moments that the real one lacks, so this one's may not be real."]}, "run_times": {"this_property": ["r²SCAN relaxation in a fixed cell, 7 runs (11 atoms, 225 k-points, spin-polarised): from 43 s (1 step) to 3.6 min (4 steps) on 16 vCPUs (Intel Xeon), summing to 10 min."]}}